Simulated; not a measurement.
{"formula": "C12H8Br2N4Ni", "space_group": "P-1", "property": "orbital make-up of the electronic states", "method": {"name": "r²SCAN+rVV10, with Löwdin's projections of the states", "program": "our DFT code", "known_error": "In our tests on 61 crystals, our DFT code and VASP agreed within 0.05 eV on a centre and 1 point on a share nine times in ten, but another choice of orbitals often changes a share by 10 to 60% of itself, and typically moves a centre by 0.1 eV, or by 0.3 for an early metal's d and 0.7 for a metal's p."}, "notes": ["Our DFT code projects the states on free atoms' orbitals, made orthogonal by Löwdin's method, and our own script averages over energy, so counts and shares are approximate.", "A shell's centre is the mean energy of the middle 80% of its filled states, over all its element's atoms, and its marks are the means around their 10% and 90% points. Its count includes its share of the bonds, so a formally empty shell has one too.", "Energies are from the valence-band top, and states are counted down to −12 eV. A shell may have gaps between its marks, so its centre is a mean and needn't be a level. Weight in a distant band can pull a mark far out, and the centre too.", "The shares of the highest filled and the lowest empty state are means over any states that are degenerate with them. Those within 0.3 eV can differ, since a flatter band nearby can outweigh that state.", "The rest of the states lies in shells that aren't named, such as most elements' outer s, or in no orbital, as between the atoms. Most metals' empty p shells aren't projected on, so their neighbours' counts and shares take in part of that weight.", "These states are calculated without spin–orbit coupling, which would split Br 4p.", "The remaining notes are on the crystal's structure and ground state.", "Without a U, the gap in r²SCAN+rVV10 of a compound with moments on an open d shell can be several times too narrow.", "r²SCAN+rVV10 can choose the wrong magnetic order, or give one to a crystal that really has none."], "caution": "Some of these results are doubtful; see the notes after them.", "structure": {"cell": {"a": 3.678, "b": 13.382, "c": 13.474, "alpha": 86.18, "beta": 84.38, "gamma": 82.86}, "sites": [["Ni", "1a", 0, 0, 0], ["Ni", "1g", 0, 0.5, 0.5], ["C", "2i", -0.001, 0.3458, 0.6713], ["C", "2i", 0.044, 0.6921, 0.2305], ["C", "2i", 0.1208, 0.627, 0.1538], ["C", "2i", 0.1003, 0.4909, 0.2802], ["C", "2i", 0.0922, -0.0001, 0.7793], ["C", "2i", 0.1482, 0.5236, 0.1797], ["C", "2i", 0.1462, 0.838, 0.8484], ["C", "2i", 0.1829, 0.0406, 0.6025], ["C", "2i", 0.1727, 0.9663, 0.683], ["C", "2i", 0.2267, 0.7986, 0.7549], ["C", "2i", 0.2434, 0.8627, 0.6699], ["C", "2i", 0.2284, 0.4494, 0.1075], ["N", "2i", 0.0306, 0.5548, 0.3532], ["N", "2i", 0.0816, 0.9376, 0.8606], ["N", "2i", 0.1892, 0.1047, 0.5405], ["N", "2i", 0.2957, 0.386, 0.052], ["H", "2i", -0.0187, 0.2275, 0.7862], ["H", "2i", 0.0574, 0.2964, 0.6099], ["H", "2i", 0.0358, 0.0793, 0.7916], ["H", "2i", 0.1209, 0.4114, 0.3026], ["H", "2i", 0.1595, 0.6544, 0.0766], ["H", "2i", 0.1337, 0.7894, 0.9158], ["H", "2i", 0.2785, 0.7177, 0.7489], ["H", "2i", 0.3083, 0.8343, 0.5961], ["Br", "2i", 0.4275, 0.6264, 0.5392], ["Br", "2i", 0.4649, 0.1244, 0.9424]], "relaxed_in": "r²SCAN+rVV10", "starting_structure": "a measured one from the Crystallography Open Database"}, "values": {"filled_shells": {"Ni 3d": {"electrons_per_atom": 8.4, "centre_eV": -1.97, "lower_mark_eV": -4.1, "upper_mark_eV": -0.7}, "C 2p": {"electrons_per_atom": 2.6, "centre_eV": -5.74, "lower_mark_eV": -9.9, "upper_mark_eV": -2.4}, "N 2p": {"electrons_per_atom": 3.4, "centre_eV": -4.4, "lower_mark_eV": -7.3, "upper_mark_eV": -2.5}, "H 1s": {"electrons_per_atom": 0.7, "centre_eV": -6.67, "lower_mark_eV": -10.1, "upper_mark_eV": -4.1}, "Br 4p": {"electrons_per_atom": 5.6, "centre_eV": -1.88, "lower_mark_eV": -3.7, "upper_mark_eV": -0.7}}, "shares_within_0.3_eV_of_the_valence_band_top_percent": {"Br 4p": 49, "Ni 3d": 28, "N 2p": 13, "C 2p": 3, "H 1s": 1, "the rest": 5}, "shares_within_0.3_eV_of_the_conduction_band_bottom_percent": {"C 2p": 44, "Ni 3d": 29, "N 2p": 14, "Br 4p": 9, "the rest": 3}, "shares_of_the_highest_filled_state_percent": {"Br 4p": 80, "Ni 3d": 18, "C 2p": 2}, "shares_of_the_lowest_empty_state_percent": {"C 2p": 64, "N 2p": 19, "Ni 3d": 11, "Br 4p": 2, "the rest": 4}}, "ground_state": {"method": "r²SCAN+rVV10", "program": "our DFT code", "energy_above_hull_meV_per_atom": 276, "magnetic_order": "ferrimagnetic", "kind_of_order_is_decided_in_this_method": false}, "notes_on_the_results": {"notes": ["What a shell has below the lowest energy that is counted, as in the 2s bands of N, O and F, is left out, so its count can be short. That limit may run through a band here, so the marks and centres of H 1s may depend on it.", "The remaining notes are on the crystal's structure and ground state.", "The magnetic order is undecided, since the lowest states are too close to rank with confidence. Its opposed Ni moments are equal, as in an antiferromagnet, and it counts as ferrimagnetic only because no symmetry relates their sites."]}, "run_times": {"this_property": ["Our DFT code, r²SCAN+rVV10 single point with density of states (54 atoms, 63 k-points, 375-point k-mesh for the density of states, spin-polarised): 6.2 min on 16 vCPUs (AMD EPYC)."]}}